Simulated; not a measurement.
{"material": "amorphous Sn₇₁Mg₂₉ oxide", "nominal_atomic_percent": {"Mg": 10.7, "O": 63.1, "Sn": 26.2}, "how_its_cells_were_made": "The learned potential PET-MAD-S 1.6 cooled 6 melts of about 99 atoms (starting temperature 3300 to 3800 K) at 73 to 240 K/ps, with its pressure corrected to DFT's, to 45% of their starting temperature, and then to 300 K in a few ps. VASP, in r²SCAN+rVV10 without spin, then relaxed each glass's atoms and volume at 0 K. Springs kept the hot anions from pairing. So fast a quench leaves more disorder than a real glass has, and the composition may really crystallise or unmix.", "cell": "Number 3 of 6. One cell's values scatter about the glass's.", "atoms_in_the_cell": {"Mg": 11, "O": 63, "Sn": 26}, "structure": {"method": "A learned potential's quench, last relaxed in r²SCAN+rVV10 by our DFT code.", "cubic_cell_side_angstrom": 10.742, "positions_angstrom": {"Mg": [[4.19, 5.49, 3.57], [1.4, 1.15, 1.5], [3.64, 9.43, 5.06], [10.08, 9.4, 10.05], [8.42, 4.38, 9.83], [6.79, 2.79, 3.08], [9.14, 2.59, 6.05], [4.79, 8.42, 7.48], [7.15, 5.67, 1.67], [3.26, 10.67, 9.67], [3.42, 5.52, 6.71]], "O": [[5.09, 1.71, 2.04], [9.33, 2.67, 10.12], [2.37, 2.9, 4.72], [3.58, 8.6, 2.73], [5.76, 6.7, 2.83], [5.91, 6.42, 0.07], [0.66, 4.89, 1.71], [4.7, 7.71, 5.58], [2.67, 3.84, 7.55], [8.14, 9.23, 10.58], [1.68, 0.37, 5.86], [7.26, 1.11, 0.19], [7.47, 9.11, 5.52], [3.1, 9.12, 8.38], [9.94, 6.9, 5.71], [4.05, 6.56, 8.47], [2.45, 2.88, 2.12], [3.67, 0.27, 3.82], [7.1, 2.59, 6.82], [0.84, 7.42, 3.16], [1.5, 6.23, 7.34], [5.23, 4.85, 7.05], [8.69, 0.68, 5.69], [7.99, 3.71, 4.33], [6.16, 1.3, 4.61], [9.99, 5.24, 8.87], [8.01, 1.37, 2.69], [2.83, 5.74, 4.87], [0.21, 4.92, 4.46], [4.95, 0.93, 9.78], [5.35, 9.3, 0.69], [0.11, 8.26, 0.78], [8.66, 6.21, 0.3], [7.18, 6.18, 5.23], [6.04, 8.58, 8.97], [1.87, 0.78, 8.45], [8.74, 8.13, 8.17], [0.18, 2.75, 7.47], [1.35, 3.08, 10.03], [10.63, 0.42, 0.21], [6.6, 3.61, 9.44], [4.19, 2.06, 6.26], [10.62, 2.3, 2.01], [1.79, 5.64, 9.99], [2.82, 7.95, 0.29], [0.65, 8.5, 8.83], [6.14, 9.52, 3.29], [2.79, 10.6, 0.89], [2.06, 8.49, 5.79], [8.73, 6.27, 2.83], [9.98, 10.72, 8.41], [7.37, 5.93, 8.59], [3.55, 5.66, 1.75], [7.18, 0.11, 8.01], [6.94, 3.75, 1.38], [10.43, 9.48, 6.1], [4.2, 3.9, 10.41], [10.6, 2.1, 4.7], [5.25, 3.87, 4.14], [1.18, 10.51, 2.95], [9.35, 9.88, 3.42], [8.74, 4.6, 6.51], [4.79, 10.16, 6.54]], "Sn": [[7.65, 10.67, 4.03], [7.49, 7.49, 9.85], [5.74, 2.55, 0.19], [1.7, 8.88, 1.91], [6.6, 4.22, 5.82], [2.28, 7.38, 9.14], [1.21, 6.8, 5.13], [4.51, 7.39, 1.25], [5.88, 1.01, 6.67], [4.54, 10.45, 2.12], [10.71, 0.08, 4.53], [2.16, 2.14, 6.66], [0.84, 3.36, 3.4], [4.17, 2.14, 4.17], [9.06, 1.55, 1.05], [1.04, 4.49, 8.48], [6.5, 10.31, 9.9], [10.31, 6.56, 1.64], [1.32, 9.7, 7.32], [8.68, 9.88, 7.04], [5.36, 5.11, 9.07], [9.02, 5.43, 4.58], [9.13, 6.31, 7.47], [2.42, 4.33, 0.68], [6.29, 7.84, 4.49], [0.09, 1.62, 9.24]]}}, "density": {"method": "The volume that VASP's r²SCAN+rVV10 gave after the learned potential's quench.", "known_error": "It was 4% from the measured density (root mean square) in 45 oxide glasses and dense films.", "g_per_cm3": 5.84}, "thermal_conductivity": {"method": "Calculated by the harmonic theory of Allen and Feldman, in r²SCAN+rVV10 without spin, by our plane-wave PAW DFT code. That relaxed the cell's atoms again at its volume, to 0.003 eV/Å, and found its force constants by perturbation theory, at 500 eV and Γ. They were interpolated to 4×4×4 wavevectors, with the long-ranged forces of the Born charges. A mode's diffusivity sums its couplings to the others by the heat flux, and we gave that sum's delta function a Gaussian's standard deviation of 1.2 meV, which is four spacings of the lower half of the modes. The modes have Bose–Einstein statistics, and the structure is frozen at every temperature. Anharmonicity, the long free paths of sound waves, any electrons' heat and a film's interfaces are left out.", "known_error": "It usually reads low, and it failed its check on films. For about 55 bulk oxide glasses at room temperature, it gave a median 0.8 of the measured value, and 0.65 to 1.1 for eight in ten. About a quarter of those were measured as diffusivities, which we multiplied by our own heat capacities. For 19 oxide and nitride films the median was 0.8 too, but that range was 0.5 to 1.6, and it predicted the changes between one laboratory's films no better than assuming none. In–Zn and In–Ga–Zn oxides read 0.45 to 0.75, and no oxide of Hf or Zr could be checked. Other temperatures are nearly unchecked, and the cold values can be much lower still, as Si₃N₄'s was at 100 K.", "at_300_k_w_per_m_k": 0.853, "along_x_y_and_z_at_300_k_w_per_m_k": [0.88, 0.87, 0.81], "by_temperature_w_per_m_k": {"100 K": 0.432, "150 K": 0.597, "200 K": 0.714, "250 K": 0.796, "300 K": 0.853, "400 K": 0.924, "500 K": 0.962, "600 K": 0.985}}, "dielectric_response": {"method": "Perturbation theory in r²SCAN+rVV10 by our DFT code, on a shifted 2×2×2 mesh, with the ions' part from the harmonic modes at Γ. One soft mode can dominate that part in a cell.", "known_error": "These weren't themselves checked against measurements. In 356 oxide cells both constants were a median 2% above those of a method in VASP, whose static constant erred by about 25% against measured oxides. That one was 1.6 to 1.8 times too high for five of nine films with much La or Zr, and only 0.4 to 0.6 of the four highest measured constants, those of Nb₂O₅, SrTa₂O₆, LaLuO₃ and a bismuth borate.", "electronic_dielectric_constant": 3.91, "static_dielectric_constant": 12.5, "mean_born_charges_e": {"Mg": 2.12, "O": -2.02, "Sn": 4.0}}, "notes_on_the_results": {"remarks": ["1 of the 6 melts showed Bragg peaks at first, and ended amorphous only when cooled again, faster."]}, "run_times": ["r²SCAN+rVV10 relaxation, perturbation theory with a field and Allen–Feldman sums in our DFT code (100 atoms): 595 s on 16 vCPUs (AMD EPYC)."]}